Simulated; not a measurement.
{"formula": "Mg6In5Ga", "space_group": "Cmmm", "property": "electric field gradients and quadrupole couplings", "method": {"name": "r²SCAN", "program": "dft", "known_error": "In our tests on 74 crystals, 83 quadrupole couplings of various elements lay typically 10% from the measured ones, and within 25% four times in five, though small ones can be far off."}, "notes": ["The gradients are for atoms at rest. Vzz is the tensor's principal value of largest size. A coupling is the size of eQVzz/h, for the isotope's tabulated quadrupole moment Q (Stone, IAEA, INDC(NDS)-0833, 2021). A site's number counts its element's sites in the structure's order.", "Spin–orbit coupling is left out, which can move the gradients at and beside In. In our tests it moved some heavy elements' by next to nothing, and Bi's in Bi₂Se₃ by over half."], "caution": "Some of these results are doubtful; see the notes after them.", "structure": {"cell": {"a": 4.517, "b": 13.541, "c": 8.629}, "sites": [["Mg", "4k", 0, 0, 0.2589], ["Mg", "8n", 0, 0.3364, 0.2558], ["In", "2b", 0.5, 0, 0], ["In", "4i", 0, 0.1668, 0], ["In", "4j", 0, 0.1646, 0.5], ["Ga", "2c", 0.5, 0, 0.5]], "relaxed_in": "r²SCAN", "starting_structure": "a calculated one from the Alexandria database"}, "values": {"sites": {"Mg1": {"Vzz_1e21_V_per_m2": null}, "Mg2": {"Vzz_1e21_V_per_m2": null}, "In1": {"Vzz_1e21_V_per_m2": -4.53, "asymmetry": 0.18, "isotope": "115In", "quadrupole_coupling_size_MHz": 84.6, "highest_NQR_line_MHz": 14.1}, "In2": {"Vzz_1e21_V_per_m2": -3.37, "asymmetry": 0.12, "isotope": "115In", "quadrupole_coupling_size_MHz": 62.9, "highest_NQR_line_MHz": 10.5}, "In3": {"Vzz_1e21_V_per_m2": -4.74, "asymmetry": 0.04, "isotope": "115In", "quadrupole_coupling_size_MHz": 88.5, "highest_NQR_line_MHz": 14.7}, "Ga": {"Vzz_1e21_V_per_m2": -3.26, "asymmetry": 0.17, "Vzz_axis": "along c", "isotope": "69Ga", "quadrupole_coupling_size_MHz": 13.5, "highest_NQR_line_MHz": 6.78}}}, "ground_state": {"method": "r²SCAN", "program": "dft", "energy_above_hull_meV_per_atom": 14, "magnetic_order": "none"}, "notes_on_the_results": {"notes": ["In 10²¹ V/m², Vzz comes out as −0.15 (asymmetry 0.66) at Mg1 and +0.09 (asymmetry 0.79) at Mg2. That isn't given as a value, since it changes much with the k-points.", "By Löwdin's projections, Ga's p orbital along the axis of Vzz holds 1.13 electrons, and the two across it 0.82 each on average. These counts move charge from anions to cations, so they compare only between sites with like neighbours, and to about 0.03 electron. In our tests such counts followed large changes of a gradient, but not always those of about 10%.", "At In1, In2 and In3, a coarser mesh of k-points may change the gradient by up to a quarter, or by 0.04 × 10²¹ V/m² where it is small."]}, "run_times": {"this_property": ["r²SCAN single point with electric field gradients (12 atoms, 750 k-points): 15 s on 16 vCPUs (AMD EPYC).", "r²SCAN single point with electric field gradients (12 atoms, 324 k-points): 23 s on 4 vCPUs (AMD EPYC).", "r²SCAN single point (12 atoms, 324 k-points): 41 s on 4 vCPUs (AMD EPYC).", "Together these used 8.3 vCPU-minutes."]}}